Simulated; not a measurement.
{"formula": "Ba6Pt2Zn", "space_group": "P-31m", "property": "relaxed structure and formation energy", "method": {"name": "r²SCAN", "program": "our DFT code", "known_error": "On alloys and other crystals with few anions or none in our tests, it missed measured formation enthalpies by 0.05 eV per atom and volumes by 1.5% on average. Its competing phases and elements may have used any of our builds. Put on one zero, their energies agreed within 0.13 meV per atom in nine of ten, but about one magnetic run in fifty ended in another state."}, "notes": ["A learned potential took the relaxation's first steps, and DFT finished it. No distortion of lower symmetry was looked for, except any that an order of spins or orbitals brings, so the crystal may be unstable against one.", "The values with spin–orbit coupling rest on a further run, with no atom moved and the spins started along c. All the others leave it out. In our tests on six compounds, our DFT code and VASP differed by 0.01 eV per atom on average in the coupling's effect on the formation energy.", "The hull is built from a list of measured and predicted phases of these elements, in the same method. Most of those were relaxed by a learned potential and then loosely by DFT, which in a few left the potential's cell as it was.", "In our tests the cohesive energies of 22 transition metals missed by 0.4 eV per atom on average, and a compound carries its elements' errors in proportion.", "The states at the Fermi level are averaged over about 0.1 eV.", "The formation energy is relative to bcc Ba, fcc Pt and hcp Zn.", "Our list of phases has no other structure of this formula, so none was compared."], "caution": "Some of these results are doubtful; see the notes after them.", "structure": {"cell": {"a": 8.002, "c": 7.606}, "sites": [["Ba", "6k", 0.35, 0, 0.231], ["Pt", "2c", "1/3", "2/3", 0], ["Zn", "1b", 0, 0, 0.5]], "relaxed_in": "r²SCAN", "before_relaxation": {"source": "a calculated one from the Alexandria database", "space_group": "P-31m", "cell": {"a": 8.072, "c": 7.588}, "sites": [["Ba", "6k", 0.3488, 0, 0.2321], ["Pt", "2c", "1/3", "2/3", 0], ["Zn", "1b", 0, 0, 0.5]]}}, "values": {"formation_energy_eV_per_atom": -0.51, "energy_above_hull_meV_per_atom": 36, "cohesive_energy_eV_per_atom": 3.29, "band_gap_eV": 0.0, "states_at_fermi_level_per_eV_per_atom": 0.46, "unenhanced_sommerfeld_coefficient_mJ_per_K2_per_mol_of_atoms": 1.09, "density_g_per_cm3": 5.04, "volume_Å3_per_atom": 46.87, "magnetic_order": "ferromagnetic", "kind_of_order_is_decided_in_this_method": true, "net_moment_μB_per_formula_unit": 0.07, "formation_energy_with_spin_orbit_eV_per_atom": -0.479, "band_gap_with_spin_orbit_eV": 0.0, "states_at_fermi_level_with_spin_orbit_per_eV_per_atom": 0.46, "dimensions_of_bonding": 3, "is_polar": false, "nearest_neighbours_Å": {"Ba–Pt": 3.14, "Ba–Zn": 3.47}, "neighbours": {"Ba": "2 Pt at 3.14 Å (95° apart) and 1 Zn at 3.47 Å", "Pt": "6 Ba at 3.14 Å [octahedron, angles 85 to 92°]", "Zn": "6 Ba at 3.47 Å [octahedron]"}, "lowest_mixture_of_other_formulas": [{"formula": "Ba3Pt", "space_group": "R-3", "share_of_atoms": 0.815, "formation_energy_eV_per_atom": -0.579, "structure_is_from": "our own calculations"}, {"formula": "BaZn5", "space_group": "Cmcm", "share_of_atoms": 0.111, "formation_energy_eV_per_atom": -0.26, "structure_is_from": "the Materials Project"}, {"formula": "Ba2PtZn", "space_group": "R3m", "share_of_atoms": 0.074, "formation_energy_eV_per_atom": -0.618, "structure_is_from": "Alexandria"}], "energy_above_that_mixture_meV_per_atom": 36}, "notes_on_the_results": {"notes": ["The relaxed crystal is itself among the listed phases, one from Alexandria.", "DFT often gives a metal weak moments that the real one lacks, so this one's may not be real."]}, "run_times": {"relaxation_and_ground_state": ["The learned potential PET-MAD, first guess at the structure, which DFT may not use (9 atoms): 13 s on 4 vCPUs (AMD EPYC).", "Our DFT code, r²SCAN single point, 5 runs (9 atoms): from 11 s (96 k-points, light settings) to 41 s (96 k-points, spin-polarised, light settings) on 4 vCPUs (AMD EPYC), summing to 2.6 min.", "Our DFT code, r²SCAN single point, 3 runs (18 atoms, 48 k-points, spin-polarised, light settings): 32 s to 1.7 min each on 16 vCPUs (AMD EPYC), summing to 3.5 min.", "Our DFT code, r²SCAN relaxation, 3 runs (9 atoms): from 13 s (252 k-points, 3 steps) to 47 s (5×5×5 k-mesh, spin-polarised, 6 steps) on 16 vCPUs (AMD EPYC), summing to 88 s.", "Our DFT code, r²SCAN single point with band energies (9 atoms, 252 k-points, bands at 81 k-points, spin-polarised): 43 s on 16 vCPUs (AMD EPYC).", "Our DFT code, r²SCAN single point with density of states (9 atoms, 4×4×4 k-mesh, 8×8×8 k-mesh for the density of states, spin-polarised): 27 s on 16 vCPUs (AMD EPYC).", "Our DFT code, r²SCAN+SOC single point with density of states (9 atoms, 4×4×4 k-mesh, 8×8×8 k-mesh for the density of states): 2.0 min on 16 vCPUs (AMD EPYC).", "Together these used 2.4 vCPU-hours."]}}